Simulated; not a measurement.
{"formula": "Na3LiNiTeO6", "space_group": "C2", "property": "magnetic ground state among collinear orders", "method": {"name": "r²SCAN+U (U = 2.4 eV on Ni)", "program": "dft", "known_error": "On oxides and halides with a U in our tests, it told rightly whether a magnet has a net moment or is an antiferromagnet in 158 of 184, missed measured ordered moments by 0.3 μB on average, and gave an order to 10 of 11 that really have none. Its competing phases and elements may have used any of our builds. Put on one zero, their energies agreed within 0.13 meV per atom in nine of ten, but about one magnetic run in fifty ended in another state."}, "notes": ["The moments are spins alone, and a site's is that within a sphere whose radius is about 0.4 of its atom's shortest bond.", "A label such as O1 counts that element's sites, in the structure's order.", "The values with spin–orbit coupling rest on a further run, with no atom moved and the spins started along c. All the others leave it out.", "In our tests on oxides of divalent Mn or Ni, the gap in r²SCAN with a U was mostly too narrow, by up to 1.8 eV."], "caution": "Some of these results are doubtful; see the notes after them.", "values": {"magnetic_order": "antiferromagnetic", "kind_of_order_is_decided_in_this_method": true, "net_moment_μB_per_formula_unit": 0.0, "site_moments_μB": {"Ni": [1.7, -1.7], "O1": [0.04, -0.04], "O2": [0.03, -0.03], "O3": [0.04, -0.04]}, "with_spin_orbit": {"sizes_of_spin_moments_μB": {"Ni": 1.7}}, "without_it_on_the_same_k_points": {"sizes_of_spin_moments_μB": {"Ni": 1.7}}, "list_of_orders": [{"order": "the ground state's order (spins opposed in 2/3 of the Ni–Ni pairs at 5.40 Å, none at 5.48 Å and all at 6.41 Å)", "energy_meV_per_magnetic_atom": -0.6}, {"order": "spins opposed in 2/3 of the Ni–Ni pairs at 5.40 Å, all at 5.48 Å and all at 6.41 Å", "energy_meV_per_magnetic_atom": -0.6}, {"order": "spins opposed in 2/3 of the Ni–Ni pairs at 5.40 Å, all at 5.48 Å and none at 6.41 Å", "energy_meV_per_magnetic_atom": -0.5}, {"order": "spins opposed in 2/3 of the Ni–Ni pairs at 5.40 Å, none at 5.48 Å and none at 6.41 Å", "energy_meV_per_magnetic_atom": -0.4}, {"order": "parallel spins", "energy_meV_per_magnetic_atom": 0}]}, "structure": {"cell": {"a": 5.405, "b": 9.332, "c": 5.479, "beta": 107.86}, "sites": [["Na", "2a", 0, 0, 0], ["Na", "2a", 0, 0.3258, 0], ["Na", "2b", 0, 0.4765, 0.5], ["Li", "2a", 0, 0.6765, 0], ["Ni", "2b", 0, 0.142, 0.5], ["Te", "2b", 0, 0.8091, 0.5], ["O", "4c", 0.1988, 0.9649, 0.7053], ["O", "4c", 0.2259, 0.794, 0.283], ["O", "4c", 0.229, 0.6682, 0.7191]], "relaxed_in": "r²SCAN+U (U = 2.4 eV on Ni)", "starting_structure": "a calculated one from the Open Quantum Materials Database"}, "ground_state": {"method": "r²SCAN+U", "program": "dft", "energy_above_hull_meV_per_atom": 22}, "notes_on_the_results": {"notes": ["By their coarse meshes of k-points, the list's energies can be several meV off.", "The lowest orders that were compared lie within 1 meV per magnetic atom of each other, so in this method the crystal would order only below about 10 K, if at all, unless other pairs of spins couple more strongly.", "Spins are opposed in 2/3 of the Ni–Ni pairs at 5.40 Å and in none at 5.48 Å. The spins form alternating (110) layers, 4.5 Å apart.", "This is the lowest state found from seven collinear starts. The list's distances and energies, per Ni, are from rougher runs with fewer k-points, on the structure relaxed from parallel spins. With the full k-points, and relaxed only where that promised a gain, this state lies 0.6 meV per Ni below parallel spins. Relaxing this order promised next to no gain, so its structure is the one to which the parallel start relaxed. The list leaves out further states, from −0.1 up."]}}